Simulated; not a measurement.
{"material": "amorphous Sc₀.₆Zr₀.₄O₁.₇ on monolayer MoS₂", "family": "amorphous insulators on monolayer channels", "design": {"channel": "MoS2", "host": "Sc", "guest": "Zr", "share": 0.4, "nitrogen": 0}, "what": "one periodic stack of amorphous Sc₀.₆Zr₀.₄O₁.₇ and monolayer MoS₂, with two interfaces", "formula": "Mo12Sc26Zr17H8O77S24", "method": "A stack is periodic, with one perfect trigonal prismatic sheet of 12 formula units between the two faces of a film of the insulator. The film was melted and quenched alone by the learned potential PET-MAD, with every mass set to 25 u, and four hydrogens on each face, which extra anions balance (two H₂O in an oxide). Restraints kept it within 21 Å, the anions apart, and each hydrogen on an anion near its face. That potential, with D3's dispersion, laid the sheet on the film and set the stack's height. Then r²SCAN+rVV10 relaxed its atoms for up to about eight steps at Γ, and r²SCAN at one other k-point lined up the sheet and the film's middle by the potentials at their atoms. The insulator's edges are medians over 6 cells of the glass alone, which PET-MAD quenched and r²SCAN relaxed. They are from PBE0 with 1/ε∞ of exact exchange, in one snapshot of PET-MAD's zero-point and 300 K vibrations. The sheet is cut from the 2H crystal, as r²SCAN+rVV10 relaxes that. Its edges are the free sheet's in HSE06, each moved as spin–orbit coupling moves r²SCAN's. The code is our DFT code, but for the crystal, the spin–orbit shifts and the glass's ε∞, which are VASP's.", "check_against_measurements": {"summary": "This method failed its check, against 20 barriers for holes by photoemission on MoS₂ and WS₂ of one or more layers. A change of insulator was 1.31 eV off (root mean square), where 0.5 was allowed and predicting no change gives 1.28. The values were 1.0 eV off, and the worst, one each of TiO₂ and ZnO, 2.5 eV. Three changes of channel on silica were 0.95 eV off, against 0.57. Six conduction edges by internal photoemission were from 0.4 eV too low to 1.4 eV too high. These figures are from before hydrogen was tethered to the anions in the melt. The channel's gap, which the barrier for electrons subtracts, is unchecked, as are the density, the permittivity and the bonds.", "properties": {}}, "caveats": ["The barriers rest on the dipoles of the film's faces, which the potential and the assumed amount of hydrogen set, and the standard errors leave that out. The potential feels no long-range field, and nothing keeps a film unpolarised. So a stack's barriers are for the film's middle, between faces whose own can differ by 2 eV. An insulator that is grown on a sheet may meet it quite differently, and its screening of the sheet's gap isn't included.", "A stack has a gap if r²SCAN gives it over 0.3 eV at its one k-point. The others are averaged in, and the mean is unsound if they are the majority.", "By our own rule, a cell is partly crystallised if its cations' strongest Bragg peak is over half a perfect crystal's. Glassy ones have 0.15 to 0.4 of it, and some lie between.", "The hybrid's gaps of these glasses can miss those of real films by about 2 eV either way. Silica's is 9.9 eV against a measured 8.9 (Afanas'ev and Stesmans, 2000).", "The quick quench leaves defects in some films, such as molecules of water, or silicon with under four anions."], "this_stack": {"electron_barrier_ev": 2.088, "hole_barrier_ev": 1.46, "r2scan_gap_at_one_k_point_ev": 2.069}, "mean_of_all_stacks": {"electron_barrier_ev": 2.392, "hole_barrier_ev": 1.156, "percent_with_a_gap": 100.0}, "partly_crystallised": false, "strongest_bragg_peak_of_the_cations": 0.343, "closest_pair_across_without_hydrogen": {"atoms": "S–O", "angstrom": 2.81}, "hydrogens_on_no_anion": 0, "oxygens_with_two_or_more_hydrogens": 0, "quench_ps": 14.1, "structure_from_learned_potential": {"lattice_angstrom": [[11.0, 0.0, 0.0], [-5.5, 9.526, 0.0], [0.0, 0.0, 23.707]], "sites_fractional": [["Mo", 0.1733, 0.6506, 0.0802], ["S", 0.8416, 0.3176, 0.0138], ["S", 0.8405, 0.3166, 0.1445], ["Mo", 0.3395, 0.9825, 0.0787], ["S", 0.0073, 0.6508, 0.0143], ["S", 0.006, 0.6501, 0.1458], ["Mo", 0.1727, 0.1496, 0.0795], ["S", 0.84, 0.8161, 0.0146], ["S", 0.8405, 0.8177, 0.1457], ["Mo", 0.3414, 0.4845, 0.0799], ["S", 0.0059, 0.1492, 0.0141], ["S", 0.0063, 0.1497, 0.1453], ["Mo", 0.5078, 0.8167, 0.08], ["S", 0.1742, 0.4846, 0.0149], ["S", 0.1744, 0.4838, 0.1452], ["Mo", 0.5071, 0.3173, 0.0787], ["S", 0.172, 0.9826, 0.0139], ["S", 0.1742, 0.9839, 0.1448], ["Mo", 0.6735, 0.6502, 0.0802], ["S", 0.3394, 0.3171, 0.0139], ["S", 0.3404, 0.3171, 0.1446], ["Mo", 0.8395, 0.9827, 0.0797], ["S", 0.5079, 0.651, 0.0145], ["S", 0.5075, 0.6507, 0.1458], ["Mo", 0.6757, 0.1493, 0.0782], ["S", 0.3405, 0.8154, 0.0142], ["S", 0.3412, 0.8181, 0.1455], ["Mo", 0.8405, 0.4837, 0.0796], ["S", 0.507, 0.1499, 0.0129], ["S", 0.5098, 0.1499, 0.1417], ["Mo", 0.0064, 0.8164, 0.08], ["S", 0.6742, 0.4849, 0.014], ["S", 0.6724, 0.4819, 0.1453], ["Mo", 0.0066, 0.3165, 0.0794], ["S", 0.6738, 0.9812, 0.0134], ["S", 0.674, 0.9847, 0.1451], ["O", 0.5311, 0.999, 0.7266], ["Sc", 0.2913, 0.584, 0.6931], ["O", 0.3939, 0.1725, 0.2442], ["Zr", 0.3983, 0.4927, 0.3615], ["Sc", 0.2627, 0.297, 0.7272], ["Sc", 0.9457, 0.5069, 0.7007], ["O", 0.9827, 0.1157, 0.6214], ["Sc", 0.8254, 0.9997, 0.5625], ["Sc", 0.9253, 0.5374, 0.3204], ["O", 0.0036, 0.6784, 0.5574], ["Zr", 0.9795, 0.6456, 0.4687], ["O", 0.772, 0.4883, 0.7465], ["O", 0.9052, 0.6513, 0.3868], ["O", 0.0919, 0.7314, 0.2955], ["O", 0.1497, 0.8092, 0.4331], ["O", 0.3095, 0.988, 0.7895], ["O", 0.6837, 0.4094, 0.5461], ["Zr", 0.2277, 0.8238, 0.7375], ["O", 0.717, 0.9522, 0.2901], ["O", 0.1446, 0.6402, 0.6653], ["O", 0.9546, 0.2402, 0.4329], ["O", 0.3516, 0.4897, 0.7708], ["O", 0.166, 0.6009, 0.4922], ["Zr", 0.5675, 0.2898, 0.2935], ["Sc", 0.3807, 0.4383, 0.5821], ["O", 0.9787, 0.4013, 0.5702], ["O", 0.0173, 0.7225, 0.739], ["O", 0.4451, 0.3181, 0.7557], ["O", 0.2707, 0.0164, 0.354], ["Sc", 0.2866, 0.7214, 0.4244], ["Sc", 0.0781, 0.8482, 0.3555], ["O", 0.5638, 0.307, 0.8391], ["O", 0.2496, 0.6627, 0.7669], ["O", 0.163, 0.4912, 0.8842], ["O", 0.1332, 0.0826, 0.7165], ["Zr", 0.8354, 0.696, 0.7713], ["Zr", 0.1549, 0.4535, 0.8033], ["O", 0.8366, 0.826, 0.6064], ["O", 0.8337, 0.0611, 0.7689], ["Sc", 0.413, 0.063, 0.4124], ["O", 0.0337, 0.4773, 0.2669], ["Zr", 0.5233, 0.3541, 0.4831], ["Sc", 0.0712, 0.3686, 0.3467], ["Sc", 0.227, 0.171, 0.3594], ["O", 0.7355, 0.5802, 0.8407], ["O", 0.5807, 0.5035, 0.4161], ["O", 0.4158, 0.3297, 0.3318], ["O", 0.3734, 0.3305, 0.6537], ["Sc", 0.056, 0.3871, 0.4932], ["O", 0.2695, 0.5002, 0.3041], ["O", 0.5479, 0.1039, 0.5915], ["Zr", 0.5219, 0.4709, 0.8168], ["O", 0.5841, 0.1786, 0.3591], ["O", 0.8897, 0.4309, 0.4667], ["O", 0.7269, 0.4954, 0.301], ["O", 0.3077, 0.9436, 0.6677], ["O", 0.5122, 0.5236, 0.5197], ["O", 0.6507, 0.864, 0.5178], ["O", 0.737, 0.8127, 0.4039], ["O", 0.6978, 0.2129, 0.7849], ["O", 0.8663, 0.8623, 0.7188], ["O", 0.4346, 0.9152, 0.4513], ["Zr", 0.6742, 0.7698, 0.6708], ["O", 0.8062, 0.671, 0.4932], ["O", 0.8555, 0.3413, 0.3534], ["Sc", 0.7516, 0.1509, 0.3043], ["O", 0.553, 0.2341, 0.6833], ["O", 0.8815, 0.4219, 0.8968], ["O", 0.6763, 0.2246, 0.2497], ["O", 0.3912, 0.8054, 0.341], ["O", 0.9481, 0.8728, 0.8304], ["O", 0.5679, 0.6593, 0.3199], ["O", 0.7151, 0.0441, 0.3948], ["O", 0.3934, 0.2612, 0.5513], ["O", 0.6335, 0.6211, 0.7403], ["Zr", 0.5883, 0.8388, 0.3537], ["O", 0.1244, 0.2431, 0.803], ["O", 0.1728, 0.313, 0.5407], ["Sc", 0.0675, 0.3244, 0.6215], ["Sc", 0.9401, 0.0162, 0.2883], ["Zr", 0.7555, 0.293, 0.5849], ["O", 0.8877, 0.8028, 0.2975], ["Sc", 0.3837, 0.1413, 0.6219], ["Sc", 0.5435, 0.9742, 0.5208], ["Zr", 0.9986, 0.0471, 0.7797], ["O", 0.6124, 0.585, 0.6277], ["O", 0.9687, 0.436, 0.7809], ["Sc", 0.7282, 0.6428, 0.3548], ["Sc", 0.8839, 0.0226, 0.4276], ["O", 0.6985, 0.9713, 0.6469], ["Zr", 0.7641, 0.2438, 0.4261], ["O", 0.969, 0.0265, 0.5023], ["O", 0.422, 0.4717, 0.8855], ["O", 0.136, 0.3775, 0.7028], ["Zr", 0.7794, 0.4001, 0.8272], ["O", 0.3287, 0.1849, 0.4473], ["Sc", 0.0294, 0.9743, 0.6452], ["Zr", 0.7388, 0.1206, 0.7167], ["O", 0.2111, 0.3388, 0.3943], ["Sc", 0.229, 0.6599, 0.2954], ["Sc", 0.6166, 0.6911, 0.4708], ["Sc", 0.185, 0.658, 0.5778], ["Sc", 0.4781, 0.9183, 0.644], ["Sc", 0.6022, 0.4361, 0.6859], ["O", 0.1457, 0.1117, 0.2755], ["O", 0.4804, 0.7411, 0.6754], ["Sc", 0.1844, 0.1405, 0.5189], ["O", 0.4451, 0.6628, 0.4207], ["O", 0.9531, 0.1993, 0.2982], ["O", 0.1812, 0.0335, 0.5893], ["O", 0.5821, 0.2023, 0.4692], ["O", 0.8039, 0.4961, 0.6398], ["Zr", 0.7977, 0.6254, 0.5755], ["Zr", 0.492, 0.1561, 0.7676], ["O", 0.0136, 0.0136, 0.3712], ["O", 0.8532, 0.2879, 0.6637], ["O", 0.1257, 0.5722, 0.372], ["O", 0.7674, 0.147, 0.5321], ["O", 0.2636, 0.5234, 0.6087], ["O", 0.3808, 0.8246, 0.5708], ["H", 0.3939, 0.0935, 0.227], ["H", 0.014, 0.4108, 0.2371], ["H", 0.8907, 0.7581, 0.2629], ["H", 0.2339, 0.1335, 0.2555], ["H", 0.9522, 0.8558, 0.8699], ["H", 0.4275, 0.4343, 0.9216], ["H", 0.9776, 0.4479, 0.9056], ["H", 0.2415, 0.4988, 0.9055]]}, "structure_after_r2scan": {"lattice_angstrom": [[11.0, 0.0, 0.0], [-5.5, 9.526, 0.0], [0.0, 0.0, 23.707]], "sites_fractional": [["Mo", 0.1751, 0.6021, 0.0799], ["S", 0.8435, 0.2691, 0.0133], ["S", 0.8434, 0.2688, 0.145], ["Mo", 0.3423, 0.9354, 0.0792], ["S", 0.0094, 0.6024, 0.0136], ["S", 0.008, 0.6029, 0.1451], ["Mo", 0.1756, 0.1024, 0.0795], ["S", 0.842, 0.7683, 0.0135], ["S", 0.8427, 0.7685, 0.1454], ["Mo", 0.3431, 0.4367, 0.0791], ["S", 0.0085, 0.1015, 0.0136], ["S", 0.008, 0.1013, 0.1458], ["Mo", 0.5092, 0.7689, 0.0801], ["S", 0.1758, 0.4359, 0.0141], ["S", 0.176, 0.4351, 0.1455], ["Mo", 0.509, 0.2686, 0.0791], ["S", 0.176, 0.936, 0.0134], ["S", 0.1761, 0.936, 0.1455], ["Mo", 0.6755, 0.6016, 0.0796], ["S", 0.3424, 0.2693, 0.0133], ["S", 0.3424, 0.2708, 0.1443], ["Mo", 0.8419, 0.935, 0.0794], ["S", 0.5103, 0.6039, 0.0139], ["S", 0.5092, 0.6019, 0.1459], ["Mo", 0.6768, 0.1022, 0.0788], ["S", 0.3423, 0.7681, 0.014], ["S", 0.3415, 0.7687, 0.1463], ["Mo", 0.8424, 0.4352, 0.0793], ["S", 0.5092, 0.1017, 0.0131], ["S", 0.5109, 0.1017, 0.1438], ["Mo", 0.0095, 0.7692, 0.0792], ["S", 0.6759, 0.4356, 0.0134], ["S", 0.6748, 0.4342, 0.1455], ["Mo", 0.0091, 0.2684, 0.0794], ["S", 0.6753, 0.9343, 0.0135], ["S", 0.6762, 0.9363, 0.1455], ["O", 0.5322, 0.0154, 0.7267], ["Sc", 0.2904, 0.5997, 0.6942], ["O", 0.3969, 0.1675, 0.2438], ["Zr", 0.402, 0.507, 0.3606], ["Sc", 0.2601, 0.3112, 0.7274], ["Sc", 0.9432, 0.5225, 0.7011], ["O", 0.9803, 0.1321, 0.6224], ["Sc", 0.8256, 0.0161, 0.5624], ["Sc", 0.9261, 0.5493, 0.3182], ["O", 0.0032, 0.6918, 0.5567], ["Zr", 0.9789, 0.6581, 0.4679], ["O", 0.7689, 0.5025, 0.7468], ["O", 0.906, 0.6633, 0.3857], ["O", 0.0928, 0.7435, 0.2949], ["O", 0.149, 0.8208, 0.4326], ["O", 0.3071, 0.0024, 0.7892], ["O", 0.6835, 0.4256, 0.546], ["Zr", 0.2243, 0.8384, 0.7374], ["O", 0.7238, 0.969, 0.2909], ["O", 0.1427, 0.6558, 0.6656], ["O", 0.9578, 0.2553, 0.4325], ["O", 0.3491, 0.5042, 0.7716], ["O", 0.1672, 0.6143, 0.4922], ["Zr", 0.569, 0.3021, 0.2915], ["Sc", 0.3804, 0.4537, 0.582], ["O", 0.9796, 0.4171, 0.5702], ["O", 0.0137, 0.7376, 0.7401], ["O", 0.4431, 0.3334, 0.7555], ["O", 0.2722, 0.0295, 0.3544], ["Sc", 0.2876, 0.7348, 0.4244], ["Sc", 0.0791, 0.8613, 0.3551], ["O", 0.5596, 0.3188, 0.8388], ["O", 0.2441, 0.6761, 0.7674], ["O", 0.1534, 0.5057, 0.885], ["O", 0.131, 0.0971, 0.7178], ["Zr", 0.8304, 0.7101, 0.7715], ["Zr", 0.1512, 0.4678, 0.804], ["O", 0.8368, 0.842, 0.6063], ["O", 0.8373, 0.08, 0.7684], ["Sc", 0.418, 0.0793, 0.4115], ["O", 0.0376, 0.4945, 0.263], ["Zr", 0.5236, 0.3692, 0.4825], ["Sc", 0.0744, 0.3832, 0.3491], ["Sc", 0.2306, 0.1853, 0.3596], ["O", 0.7296, 0.5921, 0.8408], ["O", 0.5813, 0.5176, 0.4147], ["O", 0.4172, 0.3434, 0.3291], ["O", 0.3702, 0.3447, 0.6538], ["Sc", 0.0571, 0.4008, 0.4938], ["O", 0.2693, 0.5128, 0.3046], ["O", 0.5493, 0.1207, 0.5912], ["Zr", 0.5151, 0.4808, 0.8179], ["O", 0.589, 0.1962, 0.3576], ["O", 0.8905, 0.4441, 0.4668], ["O", 0.7275, 0.5086, 0.2999], ["O", 0.308, 0.9607, 0.6681], ["O", 0.5078, 0.5368, 0.5178], ["O", 0.6519, 0.8795, 0.5172], ["O", 0.7399, 0.8273, 0.4034], ["O", 0.6969, 0.229, 0.7839], ["O", 0.8637, 0.8772, 0.7189], ["O", 0.4346, 0.93, 0.4513], ["Zr", 0.6721, 0.7843, 0.6704], ["O", 0.8044, 0.6838, 0.4927], ["O", 0.8615, 0.3564, 0.353], ["Sc", 0.7575, 0.1674, 0.3039], ["O", 0.5506, 0.25, 0.6831], ["O", 0.8723, 0.4262, 0.8979], ["O", 0.6849, 0.2431, 0.2488], ["O", 0.3941, 0.8216, 0.3399], ["O", 0.9381, 0.8836, 0.832], ["O", 0.5698, 0.6744, 0.3189], ["O", 0.7165, 0.0592, 0.3946], ["O", 0.394, 0.2765, 0.551], ["O", 0.6305, 0.6356, 0.7393], ["Zr", 0.5903, 0.8529, 0.3534], ["O", 0.1221, 0.2585, 0.8039], ["O", 0.1732, 0.3284, 0.5417], ["Sc", 0.0677, 0.3407, 0.6222], ["Sc", 0.9451, 0.0326, 0.2883], ["Zr", 0.7561, 0.3097, 0.5843], ["O", 0.8908, 0.8185, 0.2974], ["Sc", 0.3831, 0.1573, 0.6217], ["Sc", 0.5437, 0.989, 0.5208], ["Zr", 0.9986, 0.0617, 0.7818], ["O", 0.6097, 0.5998, 0.6266], ["O", 0.9663, 0.4521, 0.7815], ["Sc", 0.73, 0.6564, 0.3539], ["Sc", 0.8851, 0.0368, 0.4274], ["O", 0.6978, 0.9871, 0.6464], ["Zr", 0.7665, 0.2585, 0.4258], ["O", 0.9707, 0.0442, 0.5024], ["O", 0.4028, 0.4607, 0.8856], ["O", 0.1346, 0.3938, 0.704], ["Zr", 0.775, 0.4137, 0.8278], ["O", 0.3305, 0.1998, 0.4465], ["Sc", 0.0267, 0.9905, 0.6462], ["Zr", 0.7402, 0.1371, 0.7164], ["O", 0.2162, 0.3537, 0.3949], ["Sc", 0.2308, 0.6732, 0.2952], ["Sc", 0.6174, 0.7066, 0.4703], ["Sc", 0.1851, 0.673, 0.578], ["Sc", 0.4792, 0.9355, 0.6443], ["Sc", 0.6003, 0.4523, 0.6859], ["O", 0.1494, 0.1213, 0.2746], ["O", 0.479, 0.7575, 0.6759], ["Sc", 0.1852, 0.1558, 0.5189], ["O", 0.4483, 0.6798, 0.4195], ["O", 0.9606, 0.2181, 0.2967], ["O", 0.1796, 0.0513, 0.5902], ["O", 0.5839, 0.2181, 0.4681], ["O", 0.8024, 0.5124, 0.64], ["Zr", 0.7991, 0.6415, 0.5751], ["Zr", 0.4899, 0.1696, 0.767], ["O", 0.0165, 0.0301, 0.3709], ["O", 0.8526, 0.3055, 0.6636], ["O", 0.1276, 0.5867, 0.372], ["O", 0.7683, 0.1627, 0.5313], ["O", 0.2628, 0.5389, 0.6097], ["O", 0.381, 0.8404, 0.5713], ["H", 0.3961, 0.082, 0.2344], ["H", 0.0206, 0.4083, 0.2454], ["H", 0.8954, 0.7729, 0.2633], ["H", 0.2356, 0.1338, 0.2558], ["H", 0.9337, 0.8616, 0.8715], ["H", 0.3971, 0.4045, 0.9179], ["H", 0.9703, 0.4562, 0.9056], ["H", 0.222, 0.5045, 0.9102]]}, "definitions": "The barrier for holes is the channel's valence edge less the insulator's, and that for electrons is the insulator's conduction edge less the channel's. By our own rule, the glass's valence edge passes over one filled level for every 20 anions, which in oxides usually puts it 0.2 to 0.7 eV under the highest, and with nitrogen can put it further. Its conduction edge passes over up to as many empty levels that are spread over fewer than ten atoms.", "run_times": ["r²SCAN and HSE06 on the channel in our DFT code, 2 runs (3 to 12 atoms): 8 to 30 s each on 16 vCPUs (AMD EPYC, Intel Xeon).", "melt, quench and vibrations of the glass with PET-MAD, 6 runs (108 atoms): 1,836 to 2,384 s each on 4 vCPUs (AMD EPYC).", "r²SCAN relaxation of the glass in our DFT code, 6 runs (108 atoms): 117 to 609 s each on 16 vCPUs (AMD EPYC, Intel Xeon).", "levels of the glass in our DFT code, once with HSE06 and twice with dielectric-dependent PBE0, 6 runs (108 atoms): 247 to 283 s each on 16 vCPUs (AMD EPYC).", "melt and quench of the film with PET-MAD, 16 runs (128 atoms): 1,323 to 2,330 s each on 4 vCPUs (AMD EPYC).", "relaxation of the sheet on the film with PET-MAD and D3, 16 runs (164 atoms): 304 to 668 s each on 4 vCPUs (AMD EPYC).", "r²SCAN+rVV10 relaxation of the stack in our DFT code, 16 runs (164 atoms): 57 to 151 s each on 16 vCPUs (AMD EPYC, Intel Xeon)."]}